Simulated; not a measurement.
{"formula": "PuZn2", "space_group": "Fd-3m", "property": "orbital make-up of the electronic states", "method": {"name": "r²SCAN, with Löwdin's projections of the states", "program": "our DFT code", "known_error": "In our tests on 61 crystals, our DFT code and VASP agreed within 0.05 eV on a centre and 1 point on a share nine times in ten, but another choice of orbitals often changes a share by 10 to 60% of itself, and typically moves a centre by 0.1 eV, or by 0.3 for an early metal's d and 0.7 for a metal's p."}, "notes": ["Our DFT code projects the states on free atoms' orbitals, made orthogonal by Löwdin's method, and our own script averages over energy, so counts and shares are approximate.", "A shell's centre is the mean energy of the middle 80% of its filled states, over all its element's atoms, and its marks are the means around their 10% and 90% points. Its count includes its share of the bonds, so a formally empty shell has one too.", "In our tests against measurement (in arXiv:1505.05245 and arXiv:2007.11150), r²SCAN put the d states of Zn and Cd 1.6 to 3.2 eV too high.", "Energies are from the Fermi level, and states are counted down to −12 eV, or −17 for Pu 6d and Zn 3d. A shell may have gaps between its marks, so its centre is a mean and needn't be a level. Weight in a distant band can pull a mark far out, and the centre too.", "In reality the 5f states of Pu are much changed by spin–orbit coupling and by correlation, which are left out, so their figures are only a rough guide.", "Densities of states are of both spins, and are converged to about 5%, except beside narrow peaks and in dips. Those at the Fermi level are averaged over about 0.1 eV, so beside a steep edge they take in its tail.", "The rest of the states lies in shells that aren't named, such as most elements' outer s, or in no orbital, as between the atoms. Most metals' empty p shells aren't projected on, so their neighbours' counts and shares take in part of that weight.", "The d shell of Pu is wide enough to take in part of the neighbours' states, so its weight in the filled states and at the Fermi level can be too high.", "The remaining notes are on the crystal's structure and ground state.", "A real form can lie above another if it is made at high pressure or temperature. DFT can also misrank two forms, as r²SCAN puts rutile above anatase, and hcp Co above bcc.", "A partly filled 5f shell has several states in r²SCAN, and a calculation can end in one that is up to 0.1 eV per atom above the lowest, with another gap and another ranking of the magnetic orders. In our tests, r²SCAN's volumes for metals with moments on plutonium ran from 6% too small to 10% too large.", "The ground state's moments on plutonium are the spins alone, without the orbital moments that spin–orbit coupling brings. The real moments on plutonium, and their order, may be quite different, and in many such metals they vanish.", "DFT can miss strong correlation in the 5f bands of plutonium, so the real states at the Fermi level may be quite different.", "r²SCAN can give a metal moments that are too large, or that the real one lacks, and can choose the wrong order."], "caution": "The crystal's structure or ground state is in some doubt; see the notes after the results.", "values": {"filled_shells": {"Pu 6d": {"electrons_per_atom": 3.1, "centre_eV": -2.38, "lower_mark_eV": -6.5, "upper_mark_eV": -0.5}, "Pu 5f": {"electrons_per_atom": 5.5, "centre_eV": -0.85, "lower_mark_eV": -1.5, "upper_mark_eV": -0.2}, "Zn 3d": {"electrons_per_atom": 9.9, "centre_eV": -7.33, "lower_mark_eV": -7.8, "upper_mark_eV": -6.9}}, "states_at_the_fermi_level_per_eV_per_atom": 0.71, "mean_states_per_eV_per_atom_in_ranges_from_the_fermi_level": {"−1.5 to 0 eV": 1.63, "−0.3 to 0 eV": 1.25, "0 to 0.3 eV": 0.79, "0 to 1.5 eV": 0.86}, "shares_at_the_fermi_level_percent": {"Pu 5f": 55, "Pu 6d": 28, "Zn 3d": 1, "the rest": 16}, "states_at_the_fermi_level_per_eV_per_atom_of_its_element": {"Pu 6d": 0.59, "Pu 5f": 1.17, "Zn 3d": 0.011}}, "structure": {"origin_choice": 2, "cell": {"a": 7.669}, "sites": [["Pu", "8a", 0.125, 0.125, 0.125], ["Zn", "16d", 0.5, 0.5, 0.5]], "relaxed_in": "r²SCAN", "starting_structure": "a measured one from the Crystallography Open Database"}, "ground_state": {"method": "r²SCAN", "program": "our DFT code", "energy_above_hull_meV_per_atom": 41, "magnetic_order": "antiferromagnetic"}, "notes_on_the_results": {"notes": ["Within 1.5 eV of the Fermi level the density of states, per eV and atom and averaged over about 0.1 eV, is highest (2.85) at −0.90 eV. It stays above half of that from −1.28 to −0.58 eV. Within 1.5 eV of the Fermi level it is lowest (0.45) at +1.45 eV.", "The remaining notes are on the crystal's structure and ground state.", "The crystal lies 41 meV per atom above another structure of this formula, one built by analogy with a form of SmZn₂, in space group P6/mmm.", "In its magnetic order, a distortion strains the crystal by up to 1.2% and shifts atoms by up to 0.04 Å, which is averaged out in the structure that is given.", "Spin–orbit coupling takes the ground state's density of states at the Fermi level from 0.71 to 0.93 per eV per atom. So large a change may come from a sharp peak, and is then unreliable."]}, "run_times": {"this_property": ["Our DFT code, r²SCAN single point with density of states (12 atoms, 8×8×8 k-mesh, 14×14×14 k-mesh for the density of states, spin-polarised): 55 s on 16 vCPUs (AMD EPYC)."]}}